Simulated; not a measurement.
{"formula": "RbAg2AsS4", "space_group": "I-42m", "property": "effective masses", "method": {"name": "r²SCAN+rVV10 without spin–orbit coupling or phonons, as the bare bands' conductivity masses, averaged over each edge's carriers at 300 K", "program": "The DFT code and BoltzTraP2 26.3.1"}, "notes": ["A carrier's mass is the harmonic mean over directions.", "The distance to the next band is the least at one k-point, among the states within 0.1 eV of the edge.", "Coordinates of k are in the reciprocal axes of the conventional cell.", "The remaining notes are on the crystal's structure and ground state.", "r²SCAN+rVV10 puts Cu's and Ag's filled d levels too high, so such a compound's gap is typically 0.6 to 1.1 eV too narrow, and can close."], "caution": "Some of these results are doubtful; see the notes after them.", "structure": {"cell": {"a": 6.754, "c": 8.339}, "sites": [["Rb", "2a", 0, 0, 0], ["Ag", "4d", 0, 0.5, 0.25], ["As", "2b", 0, 0, 0.5], ["S", "8i", 0.1877, 0.1877, 0.3512]], "relaxed_in": "r²SCAN+rVV10", "starting_structure": "a calculated one from the Open Quantum Materials Database"}, "values": {"electron_mass_mₑ": 0.27, "electron_masses_by_direction_mₑ": {"in the ab plane": 0.25, "along c": 0.33}, "electron_density_of_states_mass_mₑ": 0.26, "effective_density_of_conduction_states_at_300_K_per_cm3": 3.4e+18, "conduction_bottom_at": "Γ", "distance_to_the_next_conduction_band_eV": 1.94, "hole_mass_mₑ": 0.62, "hole_masses_by_direction_mₑ": {"in the ab plane": 0.56, "along c": 0.8}, "hole_density_of_states_mass_mₑ": 0.61, "effective_density_of_valence_states_at_300_K_per_cm3": 1.2e+19, "valence_top_at": "zone-boundary point k = (0, 0, 1)", "distance_to_the_next_valence_band_eV": 0.98}, "ground_state": {"method": "r²SCAN+rVV10", "program": "dft", "energy_above_hull_meV_per_atom": 0, "magnetic_order": "none"}, "notes_on_the_results": {"notes": ["The gap of these bands, 0.97 eV, is well under HSE06's with spin–orbit coupling, 1.70, so a light band's mass is probably too light."], "on_the_method": {"known_error": "These bands' gap is far from HSE06's, which our tests don't cover, and a light band's mass can then be off by a factor of two or more."}}, "run_times": {"this_property": ["r²SCAN+rVV10 single point with band energies, 2 runs (8 atoms, 5×5×5 k-mesh): 18 s (bands at 40 k-points) and 19 s (bands at 39 k-points) on 4 vCPUs (Intel Xeon).", "r²SCAN+rVV10 single point with band energies, 4 runs (8 atoms, 5×5×5 k-mesh): from 11 s to 18 s (both of those: bands at 320 k-points) on 16 vCPUs (Intel Xeon), summing to 56 s.", "BoltzTraP2, band interpolation and Boltzmann transport (8 atoms, 2 bands, 281 irreducible k-points): 9 s on 4 vCPUs (AMD EPYC).", "Together these used 18 vCPU-minutes."]}}